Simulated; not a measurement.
{"formula": "SmPtF7", "space_group": "P2_1/c", "property": "Bader charges", "method": {"name": "r²SCAN, with Bader's analysis of the density", "program": "our DFT code", "known_error": "In our tests on ten compounds of lanthanides with 4f in the core, our DFT code's charge on the lanthanide was 0.03 to 0.08 e higher than VASP's, and no other element's differed by more."}, "notes": ["Sites are numbered by element in the order of the structure's list, and are given only where an element's atoms differ by 0.05 e or more.", "A Bader charge is not an oxidation state: in a salt it's usually smaller, and in an alloy it also counts how the atoms share the space.", "Our own script averages the atoms' charges, and gives any maximum of the density on a bond between two like atoms of a non-metal or metalloid to those atoms.", "The values leave out spin–orbit coupling.", "The remaining notes are on the crystal's structure and ground state.", "Sm is calculated as trivalent, with its 4f electrons held in the core, so their moment and levels are left out. Its PAW file is pslibrary's, regenerated with an added f projector that was set by agreement with VASP.", "Sm's empty 4f level may really lie below the conduction band, and narrow the gap.", "The gap in r²SCAN is usually too narrow, unless a real 4f level lies inside it.", "With spin–orbit coupling a gap in r²SCAN is usually too narrow, so it needn't be nearer the real one than the gap without.", "The ground state's values with spin–orbit coupling are our DFT code's without it, plus the changes that VASP finds in r²SCAN, since our DFT code can't add it with our PAW files that hold 4f electrons in the core."], "caution": "The crystal's structure or ground state is in some doubt; see the notes after the results.", "structure": {"cell": {"a": 8.976, "b": 5.51, "c": 12.068, "beta": 118.13}, "sites": [["Sm", "4e", 0.1878, 0.2389, 0.2639], ["Pt", "4e", 0.2724, 0.7434, 0.0421], ["F", "4e", 0.0279, 0.744, 0.9502], ["F", "4e", 0.0364, 0.602, 0.7306], ["F", "4e", 0.2582, 0.5586, 0.1734], ["F", "4e", 0.2737, 0.037, 0.1308], ["F", "4e", 0.2782, 0.0565, 0.4597], ["F", "4e", 0.2916, 0.5668, 0.4141], ["F", "4e", 0.4834, 0.2316, 0.362]], "relaxed_in": "r²SCAN", "starting_structure": "a calculated one from the Materials Project"}, "values": {"mean_charges_e": {"Sm": 2.45, "Pt": 2.1, "F": -0.65}, "charges_of_unlike_sites_e": {"F1": -0.62, "F2": -0.78, "F3": -0.63, "F4": -0.62, "F5": -0.63, "F6": -0.62, "F7": -0.64}, "mean_basin_volumes_Å3": {"Sm": 14.5, "Pt": 12.1, "F": 14.4}}, "ground_state": {"method": "r²SCAN", "program": "our DFT code", "energy_above_hull_meV_per_atom": 0, "magnetic_order_without_4f_moments": "none"}, "notes_on_the_results": {"notes": ["The basins leave out 3% of the cell, where the density is under 0.001 electrons per bohr³.", "The remaining notes are on the crystal's structure and ground state.", "The ground state's band edges weren't searched for again with spin–orbit coupling, so its gap with that may be too wide."]}, "run_times": {"this_property": ["Our DFT code, r²SCAN single point with Bader charges (36 atoms, 80 k-points): 27 s on 16 vCPUs (AMD EPYC)."]}}